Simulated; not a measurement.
{"formula": "TlMn2InCl6", "space_group": "C2/c", "property": "relaxed structure and formation energy", "method": {"name": "r²SCAN+U+rVV10 (U = 1.7 eV on Mn)", "program": "our DFT code", "known_error": "On oxides and halides with a U in our tests, it missed measured formation enthalpies by 0.03 eV per atom and volumes by 2% on average. Its competing phases and elements may have used any of our builds. Put on one zero, their energies agreed within 0.13 meV per atom in nine of ten, but about one magnetic run in fifty ended in another state."}, "notes": ["A learned potential took the relaxation's first steps, and DFT finished it. No distortion of lower symmetry was looked for, except any that an order of spins or orbitals brings, so the crystal may be unstable against one.", "The values with spin–orbit coupling rest on a further run, with no atom moved and the spins started along c. All the others leave it out. In our tests on six compounds, our DFT code and VASP differed by 0.01 eV per atom on average in the coupling's effect on the formation energy.", "The hull is built from a list of measured and predicted phases of these elements, in the same method. Most of those were relaxed by a learned potential and then loosely by DFT, which in a few left the potential's cell as it was.", "The energies of the metals with a U, and of O₂, F₂ and Cl₂, each have a shift that is fitted to measured formation enthalpies.", "A label such as Cl1 counts that element's sites, in the structure's order.", "The formation energy is relative to hcp Tl, Mn's fitted energy, fcc In and Cl₂'s fitted energy.", "Our list of phases has no other structure of this formula, so none was compared.", "In our tests on five chlorides and bromides, the gap in r²SCAN with a U was up to 1.5 eV too narrow.", "r²SCAN+U+rVV10 can choose the wrong magnetic order, or give one to a crystal that really has none."], "caution": "Some of these results are doubtful; see the notes after them.", "structure": {"cell": {"a": 14.502, "b": 11.121, "c": 7.274, "beta": 103.35}, "sites": [["Tl", "4e", 0, 0.1795, 0.25], ["Mn", "8f", 0.2032, 0.114, 0.748], ["In", "4e", 0, 0.5469, 0.25], ["Cl", "8f", 0.1382, 0.3565, 0.1046], ["Cl", "8f", 0.1368, 0.294, 0.608], ["Cl", "8f", 0.1378, 0.0324, 0.0027]], "relaxed_in": "r²SCAN+U+rVV10 (U = 1.7 eV on Mn)", "before_relaxation": {"source": "a calculated one from the Alexandria database", "space_group": "C2/c", "cell": {"a": 14.163, "b": 13.079, "c": 7.336, "beta": 102.07}, "sites": [["Tl", "4e", 0, 0.1919, 0.25], ["Mn", "8f", 0.2109, 0.0903, 0.7667], ["In", "4e", 0, 0.5972, 0.25], ["Cl", "8f", 0.122, 0.395, 0.1671], ["Cl", "8f", 0.1355, 0.2399, 0.6457], ["Cl", "8f", 0.1497, 0.0422, 0.0403]]}}, "values": {"formation_energy_eV_per_atom": -1.327, "energy_above_hull_meV_per_atom": 100, "band_gap_eV": 3.07, "gap_is_direct": false, "least_direct_gap_eV": 3.15, "density_g_per_cm3": 3.73, "volume_Å3_per_atom": 28.54, "magnetic_order": "antiferromagnetic", "kind_of_order_is_decided_in_this_method": true, "net_moment_μB_per_formula_unit": 0.0, "formation_energy_with_spin_orbit_eV_per_atom": -1.306, "band_gap_with_spin_orbit_eV": 3.04, "dimensions_of_bonding": 3, "is_polar": false, "nearest_neighbours_Å": {"Mn–Cl": 2.33, "In–Cl": 3.01, "Tl–Cl": 3.16}, "neighbours": {"Tl": "8 Cl (4 at 3.16, 2 at 3.35 and 2 at 3.40 Å)", "Mn": "4 Cl (1 at 2.33, 1 at 2.35 and 2 at 2.44 Å) [MnCl₄ tetrahedron, angles 99 to 127°]", "In": "6 Cl (2 at 3.01, 2 at 3.07 and 2 at 3.26 Å)", "Cl1": "1 Mn at 2.33 Å, 2 In at 3.07 and 3.26 Å and 1 Tl at 3.16 Å", "Cl2": "1 Mn at 2.35 Å, 1 In at 3.01 Å and 1 Tl at 3.16 Å", "Cl3": "2 Mn at 2.44 Å (130° apart) and 2 Tl at 3.35 and 3.40 Å"}, "shortest_distances_of_other_pairs_Å": {"In–In": 3.78}, "lowest_mixture_of_other_formulas": [{"formula": "MnInCl3", "space_group": "Pnma", "share_of_atoms": 0.5, "formation_energy_eV_per_atom": -1.373, "structure_is_by_analogy": true}, {"formula": "TlMnCl3", "space_group": "Pnma", "share_of_atoms": 0.5, "formation_energy_eV_per_atom": -1.48, "structure_is_from": "the Materials Project"}], "energy_above_that_mixture_meV_per_atom": 100}, "notes_on_the_results": {"notes": ["The crystal's relaxation moved far from the starting structure.", "Through its 8 Cl, Tl shares edges with 2 Tl, 4 Mn and 3 In, and corners with 4 Mn. Through its 4 Cl, Mn shares edges with 2 Tl, and corners with 2 Tl, 2 Mn (Mn–Cl–Mn 130°) and 3 In. Through its 6 Cl, In shares edges with 3 Tl and 2 In, and corners with 6 Mn.", "Occupations of the d shells' natural orbitals, out of 1 for each spin, with U = 1.7 eV on Mn: Mn, majority 1.00 × 2, 0.99 × 3 and minority 0.09, 0.07, 0.06, 0.04, 0.03.", "The band gap is indirect, from Γ to the zone-boundary point k = (1, 0, 0). The least direct gap lies at the zone-boundary point k = (1, 0, 0). Here k is in the reciprocal axes of the conventional cell."]}, "run_times": {"relaxation_and_ground_state": ["The learned potential PET-OMat, first guess at the structure, which DFT may not use (20 atoms): 9 s on 4 vCPUs (AMD EPYC).", "Our DFT code, r²SCAN+U+rVV10 single point, 15 runs (spin-polarised): from 8 s (20 atoms, 12 k-points, light settings) to 41 s (20 atoms, 30 k-points, light settings) on 16 vCPUs (Intel Xeon), summing to 3.6 min.", "Our DFT code, r²SCAN+U+rVV10 single point, 3 runs (20 atoms, 12 k-points, spin-polarised, light settings): 32 to 36 s each on 4 vCPUs (Intel Xeon), summing to 1.7 min.", "Our DFT code, r²SCAN+U+rVV10 relaxation, 4 runs (20 atoms, spin-polarised): from 24 s (18 k-points, 2 steps) to 68 s (64 k-points, 5 steps) on 16 vCPUs, summing to 2.8 min.", "Our DFT code, r²SCAN+U+rVV10 single point with band energies, 3 runs (20 atoms, spin-polarised): from 13 s (12 k-points, bands at 11 k-points) to 2.6 min (64 k-points, bands at 68 k-points) on 16 vCPUs (Intel Xeon), summing to 3.5 min.", "Our DFT code, r²SCAN+U+rVV10+SOC single point with band energies (20 atoms, 12 k-points, bands at 11 k-points): 82 s on 16 vCPUs (Intel Xeon).", "Together these used 3.2 vCPU-hours."]}}